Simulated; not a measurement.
{"formula": "Hf2Pt9Ga", "space_group": "P4/mmm", "property": "relaxed structure and formation energy", "method": {"name": "r²SCAN", "program": "our DFT code", "known_error": "On alloys and other crystals with few anions or none in our tests, it missed measured formation enthalpies by 0.05 eV per atom and volumes by 1.5% on average. Its competing phases and elements may have used any of our builds. Put on one zero, their energies agreed within 0.13 meV per atom in nine of ten, but about one magnetic run in fifty ended in another state."}, "notes": ["A learned potential took the relaxation's first steps, and DFT finished it. No distortion of lower symmetry was looked for, except any that an order of spins or orbitals brings, so the crystal may be unstable against one.", "The values with spin–orbit coupling rest on a further run, with no atom moved. All the others leave it out. In our tests on six compounds, our DFT code and VASP differed by 0.01 eV per atom on average in the coupling's effect on the formation energy.", "The hull is built from a list of measured and predicted phases of these elements, in the same method. Most of those were relaxed by a learned potential and then loosely by DFT, which in a few left the potential's cell as it was.", "In our tests the cohesive energies of 22 transition metals missed by 0.4 eV per atom on average, and a compound carries its elements' errors in proportion.", "The states at the Fermi level are averaged over about 0.1 eV.", "A label such as Pt1 counts that element's sites, in the structure's order.", "The formation energy is relative to hcp Hf, fcc Pt and α-Ga.", "Our list of phases has no other structure of this formula, so none was compared."], "values": {"formation_energy_eV_per_atom": -0.939, "energy_above_hull_meV_per_atom": 0, "cohesive_energy_eV_per_atom": 6.5, "band_gap_eV": 0.0, "states_at_fermi_level_per_eV_per_atom": 0.34, "unenhanced_sommerfeld_coefficient_mJ_per_K2_per_mol_of_atoms": 0.81, "density_g_per_cm3": 19.22, "volume_Å3_per_atom": 15.71, "magnetic_order": "none", "formation_energy_with_spin_orbit_eV_per_atom": -0.909, "band_gap_with_spin_orbit_eV": 0.0, "states_at_fermi_level_with_spin_orbit_per_eV_per_atom": 0.36, "dimensions_of_bonding": 3, "is_polar": false, "nearest_neighbours_Å": {"Pt–Ga": 2.79, "Pt–Pt": 2.79, "Hf–Pt": 2.8}, "neighbours": {"Hf": "12 Pt (4 at 2.80, 4 at 2.82 and 4 at 2.85 Å) [cuboctahedron]", "Pt1": "8 Pt at 2.79 Å and 4 Ga at 2.82 Å [cuboctahedron]", "Pt2": "8 Pt at 2.82 Å and 4 Hf at 2.85 Å [cuboctahedron]", "Pt3": "4 Hf at 2.82 Å and 8 Pt at 2.82 Å [cuboctahedron]", "Pt4": "8 Pt (2 at 2.79 and 6 at 2.82 Å), 2 Ga at 2.79 Å and 2 Hf at 2.80 Å [cuboctahedron]", "Ga": "12 Pt (8 at 2.79 and 4 at 2.82 Å) [cuboctahedron]"}, "shortest_distances_of_other_pairs_Å": {"Hf–Ga": 3.91, "Hf–Hf": 3.98, "Ga–Ga": 3.98}, "lowest_mixture_of_other_formulas": [{"formula": "Hf3Pt12Ga", "space_group": "P4/mmm", "share_of_atoms": 0.667, "formation_energy_eV_per_atom": -0.993, "structure_is_from": "Alexandria"}, {"formula": "HfPt6Ga", "space_group": "P4/mmm", "share_of_atoms": 0.333, "formation_energy_eV_per_atom": -0.826, "structure_is_from": "Alexandria"}], "energy_above_that_mixture_meV_per_atom": -1}, "structure": {"cell": {"a": 3.982, "c": 11.891}, "sites": [["Hf", "2g", 0, 0, 0.3289], ["Pt", "1c", 0.5, 0.5, 0], ["Pt", "2e", 0, 0.5, 0.5], ["Pt", "2h", 0.5, 0.5, 0.3315], ["Pt", "4i", 0, 0.5, 0.1639], ["Ga", "1a", 0, 0, 0]], "relaxed_in": "r²SCAN", "before_relaxation": {"source": "a calculated one from the Alexandria database", "space_group": "P4/mmm", "cell": {"a": 4.01, "c": 11.978}, "sites": [["Hf", "2g", 0, 0, 0.3286], ["Pt", "1c", 0.5, 0.5, 0], ["Pt", "2e", 0, 0.5, 0.5], ["Pt", "2h", 0.5, 0.5, 0.3316], ["Pt", "4i", 0, 0.5, 0.1645], ["Ga", "1a", 0, 0, 0]]}}, "notes_on_the_results": {"notes": ["The relaxed crystal is itself among the listed phases, one from Alexandria.", "No lower state came from starting with parallel spins."]}, "run_times": {"relaxation_and_ground_state": ["The learned potential PET-MAD, first guess at the structure, which DFT may not use (12 atoms): 11 s on 4 vCPUs (AMD EPYC).", "Our DFT code, r²SCAN single point, 5 runs (12 atoms): from 11 s (243 k-points, light settings) to 21 s (486 k-points) on 4 vCPUs (AMD EPYC), summing to 82 s.", "Our DFT code, r²SCAN relaxation (12 atoms, 196 k-points, 4 steps): 8 s on 16 vCPUs (AMD EPYC).", "Our DFT code, r²SCAN single point with band energies (12 atoms, 256 k-points, bands at 126 k-points): 17 s on 16 vCPUs (AMD EPYC).", "Our DFT code, r²SCAN single point with density of states (12 atoms, 150 k-points, 1,200-point k-mesh for the density of states): 15 s on 16 vCPUs (AMD EPYC).", "Our DFT code, r²SCAN+SOC single point with density of states (12 atoms, 150 k-points, 1,200-point k-mesh for the density of states): 41 s on 16 vCPUs (AMD EPYC).", "Together these used 28 vCPU-minutes."]}}